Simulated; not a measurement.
{"formula": "SiSe2", "space_group": "P2_1/c", "property": "point defect", "of": {"defect": "Mn on Si's site", "site": ["Si", "4e", 0.3355, 0.1507, 0.7227]}, "method": {"name": "HSE06 supercell at one k-point, with the atoms held where r²SCAN+rVV10 left them after a search in PBEsol, and corrected for its size", "program": "VASP 6.6.1, with our DFT code for the band gap and the permittivities, and pydefect 0.10.1 for the correction", "known_error": "Twelve levels of V to Ni in five semiconductors, none an oxide or halide, lay 0.2 eV too near the valence band on average and up to 0.75."}, "notes": ["Charges from +4 to −3 were calculated, in a supercell of 96 atoms whose images lie 13.7 Å apart. There, at one mean-value k-point, away from Γ, VASP relaxed 47 defect structures with PBEsol, and then, with r²SCAN+rVV10, the best at each charge that the defect held. A relaxation stops, often at its first step in the second functional, once it is predicted to gain under 4 meV more in the first or 8 meV in the second, and that gain is counted. One that runs out of steps may have up to 50 meV left. The size correction (after Kumagai and Oba) uses a static permittivity of 4.4 to 8.0 by axis. Of three sites it is on the one that is lowest at a charge of +3, by 0.07 and 0.16 eV in PBEsol. Its other charges were started only there, and on another site its levels may differ. Of the four sites that Si has, only three were calculated.", "VASP then ran HSE06 on five of the defect's structures and on the perfect cell, with the atoms held. Those are the states that were stable in r²SCAN or might become so, with any other spin that lay lowest in PBEsol but that neither of the two could hold, and the hybrid hasn't tested any other charge. The valence-band top is the perfect cell's highest level, moved by r²SCAN's step from its k-point to the true top, and the gap of 3.1 eV is HSE06's by our DFT code.", "Where Mn has a partly filled d or f shell, its levels are less sure, since its structures and spins come from semilocal functionals, and a hybrid too can misplace such a shell.", "Only the nearest neighbours are listed, so longer bonds may be left out.", "The remaining notes are on the crystal's structure and ground state.", "A crystal with this formula and space group has been made, but this one began from another, predicted structure, and needn't have the same arrangement of atoms.", "The gap in r²SCAN+rVV10 is typically 20 to 30% too narrow, by our tests."], "caution": "Some of these results are doubtful; see the notes after them.", "structure": {"cell": {"a": 6.877, "b": 16.45, "c": 11.982, "beta": 90.69}, "sites": [["Si", "4e", 0.1616, 0.1543, 0.2789], ["Si", "4e", 0.1658, 0.5034, 0.2927], ["Si", "4e", 0.3355, 0.1507, 0.7227], ["Si", "4e", 0.336, 0.693, 0.2247], ["Se", "4e", 0.0888, 0.6707, 0.0996], ["Se", "4e", 0.1617, 0.0274, 0.2011], ["Se", "4e", 0.161, 0.2467, 0.1384], ["Se", "4e", 0.2236, 0.1119, 0.8938], ["Se", "4e", 0.281, 0.0347, 0.6219], ["Se", "4e", 0.3324, 0.6092, 0.3757], ["Se", "4e", 0.3379, 0.676, 0.7879], ["Se", "4e", 0.4177, 0.171, 0.3986]], "relaxed_in": "r²SCAN+rVV10", "starting_structure": "a guess, made by putting other elements into another crystal's structure, and relaxing or resizing it with learned potentials"}, "values": {"host_band_gap_eV": 3.09, "stable_charges": [1, 0, -1, -2], "transition_levels": [{"charges": "+1/0", "above_valence_band_eV": 0.02, "below_conduction_band_eV": 3.07}, {"charges": "0/-1", "above_valence_band_eV": 1.03, "below_conduction_band_eV": 2.06}, {"charges": "-1/-2", "above_valence_band_eV": 2.16, "below_conduction_band_eV": 0.93}]}, "ground_state": {"method": "r²SCAN+rVV10", "program": "our DFT code", "energy_above_hull_meV_per_atom": 0, "magnetic_order": "none"}, "notes_on_the_results": {"notes": ["As the Fermi level rises through the gap, the defect's charge goes from +1 to 0, then −1, then −2. (+1/0) lies 0.02 eV above the valence-band top and 3.07 eV below the conduction-band bottom. (0/−1) lies 1.03 eV above the valence-band top and 2.06 eV below the conduction-band bottom. (−1/−2) lies 2.16 eV above the valence-band top and 0.93 eV below the conduction-band bottom.", "Counting from the valence-band top, the study from r²SCAN+rVV10's energies, in the same gap, has (+1/0) at 0.30 eV; (0/−1) at 1.31 eV; (−1/−2) at 2.35 eV.", "At a charge of +1, with two unpaired electrons and 73% of the atoms' spin on one Mn, it has 5 Se at 2.36 to 2.68 Å, where Si had 4 Se at 2.29 Å, and lies 0.5 Å off the site. At a charge of 0, with three unpaired electrons and 84% of the atoms' spin on one Mn, it has 5 Se at 2.39 to 2.69 Å, where Si had 4 Se at 2.29 Å, and lies 0.5 Å off the site. At a charge of −1, with four unpaired electrons and 92% of the atoms' spin on one Mn, it has 5 Se at 2.44 to 2.70 Å, where Si had 4 Se at 2.29 Å, and lies 0.5 Å off the site. At a charge of −2, with five unpaired electrons and 97% of the atoms' spin on one Mn, it has 4 Se at 2.53 Å and 1 Si at 2.87 Å, where Si had 4 Se at 2.29 Å and 1 Si at 2.92 Å.", "In HSE06 some of the charge is in a band at a charge of −3, so that state is left out.", "The level (+1/0) lies so near the valence-band top that the charge +1 may not be stable. HSE06 often makes so wide a gap too narrow, by a few tenths of an eV or, in the widest, by over 2 eV, so levels may lie further from one edge or both than is given, and one just inside the true gap may be missed."]}, "run_times": {"this_property": ["Our DFT code, r²SCAN single point, 2 runs (48 atoms): 16 s (8 k-points) and 29 s (36 k-points) on 16 vCPUs (AMD EPYC).", "Our DFT code, r²SCAN single point with band energies, 3 runs (48 atoms): from 18 s (20 k-points, bands at 4 k-points) to 36 s (8 k-points, bands at 28 k-points) on 16 vCPUs (AMD EPYC), summing to 75 s.", "Our DFT code, HSE06 single point with band energies (48 atoms, 4 k-points, bands at 1 k-point): 6.7 min on 32 vCPUs (Intel Xeon).", "Our DFT code, r²SCAN DFPT Γ-point phonons, permittivity and Born charges with their ground state (48 atoms, 12 k-points, 24-point k-mesh for the density and further k-points of its own for the field's response): 7.5 min on 16 vCPUs (AMD EPYC).", "pydefect, finite-size charge corrections, 54 runs: 1 to 4 s each on 4 vCPUs, summing to 2.0 min.", "Its runs, timed or not, include those on the perfect crystal, and the semilocal search for the defect's structures."]}}